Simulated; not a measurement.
{"material": "amorphous SiO₂/largely crystalline HfO₂ with an oxide layer of 75% Nb and 25% Ta", "family": "dipole layers between amorphous silica and largely crystalline hafnia", "design": {"dopant": "Ta", "codopant": "Nb", "share": 75}, "added_cations_1e14_per_cm2": {"Nb": 5.44, "Ta": 1.81}, "method": "Learned potentials made this structure. NEP89 quenched the two films, and PET-MAD relaxed them, and then, with every mass set to 25 u, melted the middle of the stack at 5000 K, held it at 3200 K for 4.5 ps, cooled it to 1400 K in 9 ps and then to 100 K, and relaxed it. r²SCAN at 500 eV (PAW, Γ point, dipole correction) then relaxed it for up to 12 steps, towards 0.12 eV/Å. Atoms tagged 0 stayed where the potentials put them, and those tagged 2 moved as one body. The undoped stacks' and crystalline oxides' values were calculated beforehand in the DFT code, with the same PAW files. A threshold shift is the vacuum step of a blank, which is the same stack with a layer of HfO₂, less this stack's.", "check_against_measurements": "This method missed its check: for six elements, differences between mean shifts were 0.32 V off, where 0.25 was allowed and predicting no change gives 0.44. That supports a large change's direction, and not its size. The other quantities are unchecked. No measured shift was compared for Nb.", "limits": "There is no silicon channel, gate metal or fixed charge, and the layer was put at the interface by hand. The potentials have no explicit long-range electrostatics. PET-MAD's energies favour large dipoles more than r²SCAN's do, so it probably exaggerates differences between layers. The slab's free faces can set its gap. The melt's height is fixed by an assumed volume for each oxide, which the added thickness mostly repeats.", "note": "This is one small glass. Its step scatters from glass to glass by 0.6 to 1.2 V, depending on the layer, so only the mean of many is a prediction. A state's shares are as the DFT code divides it among the atoms, and another division would give other shares.", "zero_of_the_shifts": "The blank only adds HfO₂ to HfO₂, which should shift nothing, yet its vacuum step lies 0.26 ± 0.05 V from that of the stack with no layer, for an unknown cause. So the zero of these shifts is unsure by about that much, and those from the blank were mostly more negative than the measured ones.", "threshold_shift_of_all_cells_V": {"mean": -0.292, "standard_error": 0.065, "cells": 128, "mean_from_the_stack_with_no_layer": -0.027}, "r2SCAN": {"vacuum_step_hafnia_less_silica_eV": -0.824, "slab_gap_eV": 3.105, "highest_filled_state_shares": {"O": 0.95, "Si": 0.0, "Hf": 0.04, "Nb": 0.01, "Ta": 0.0}, "lowest_empty_state_shares": {"O": 0.29, "Si": 0.01, "Hf": 0.01, "Nb": 0.69, "Ta": 0.01}, "threshold_shift_V": 0.09, "largest_force_left_eV_per_angstrom": 0.058, "dopants": {"Nb": {"effective_coordination_number": 5.17, "oxygen_bond_angstrom": 1.947, "share_of_its_oxygens_on_Si": 0.22, "share_of_its_oxygens_on_Hf": 0.56}, "Ta": {"effective_coordination_number": 5.47, "oxygen_bond_angstrom": 1.958, "share_of_its_oxygens_on_Si": 0.0, "share_of_its_oxygens_on_Hf": 0.67}}, "Si_O_Si_bridges": 44, "oxygens_on_one_Si": 8, "O_O_bonds": 0}, "structure_from_the_learned_potentials": {"cell_angstrom": [10.5, 10.5, 30.0], "elements": "O O Si O O O O O O O Si O O O Si Si O O Si Si O O Si Si O O Si O Si Si O Si Si Si Si Si O Si Si O Si O Si O O O O O Si O O O O O O Si O O O O O O O Si O O Si O O O O O O Hf Hf Hf O O O Hf O O O O O Hf O O O Hf Hf Hf O O O Hf O O O O O Hf O O O O O O O Hf O O O O Hf O Hf O O Hf Hf O O O Hf O O O O O Hf O Hf Hf Hf Hf O Hf O O O Hf O Hf O O Nb O O O O O O O Nb Nb O O Nb O O O Nb O Ta O Ta O O Nb O O", "tags": "1010001011010010111101101000001110001111111110101111000010000010000101112211222121112211111212222121121221212212111112122111222222211112111222211111111111111111111111111111", "positions_angstrom": [[8.49, 9.124, 10.135], [10.096, 2.97, 6.253], [2.089, 9.645, 11.413], [10.276, 7.886, 8.376], [8.275, 9.634, 7.732], [0.673, 5.413, 7.494], [7.838, 3.804, 10.593], [6.567, 9.819, 5.588], [1.201, 6.411, 9.917], [1.378, 0.013, 12.621], [7.968, 6.648, 6.602], [5.571, 6.108, 12.963], [10.433, 0.871, 7.797], [6.603, 4.826, 8.594], [6.672, 7.061, 12.23], [10.237, 1.318, 6.242], [3.965, 4.01, 13.153], [7.66, 0.23, 12.132], [7.681, 0.037, 10.505], [1.951, 5.383, 10.87], [8.426, 7.992, 5.746], [3.493, 2.155, 11.385], [4.533, 5.144, 12.18], [3.906, 7.888, 8.152], [3.266, 5.978, 11.613], [9.047, 0.356, 5.618], [1.273, 0.52, 8.628], [5.052, 3.951, 6.772], [8.095, 9.594, 6.12], [8.754, 8.41, 8.684], [5.324, 4.49, 10.914], [5.008, 9.284, 10.752], [3.113, 2.654, 9.882], [2.573, 0.771, 6.088], [4.541, 2.48, 7.223], [5.128, 10.182, 6.253], [3.69, 9.988, 11.392], [0.207, 3.597, 12.442], [1.875, 7.661, 13.588], [7.948, 7.217, 13.25], [6.727, 4.888, 10.203], [5.881, 8.422, 11.832], [3.13, 2.628, 12.916], [2.537, 4.161, 9.987], [0.766, 5.024, 11.914], [2.347, 10.496, 7.524], [6.1, 10.325, 10.11], [4.578, 6.407, 8.003], [9.007, 2.871, 9.992], [10.119, 2.778, 11.164], [7.157, 6.326, 10.855], [8.375, 1.354, 9.818], [7.896, 7.128, 8.171], [5.435, 1.147, 6.935], [3.135, 2.264, 6.427], [9.962, 4.317, 7.215], [2.022, 6.2, 14.297], [4.354, 2.448, 8.829], [2.32, 7.533, 7.913], [6.473, 6.124, 6.244], [8.878, 5.3, 6.492], [1.109, 0.936, 5.408], [4.312, 8.349, 9.635], [0.96, 6.769, 8.388], [9.624, 3.639, 8.662], [4.681, 8.892, 7.138], [5.628, 5.337, 7.395], [1.827, 1.881, 9.278], [3.78, 10.468, 5.329], [1.974, 8.107, 11.999], [1.526, 2.841, 12.975], [1.352, 9.969, 9.95], [5.724, 5.695, 22.661], [6.979, 2.193, 24.242], [3.542, 4.036, 19.054], [5.89, 1.972, 20.47], [8.447, 5.697, 22.847], [5.725, 2.194, 22.66], [5.687, 0.444, 24.617], [3.276, 7.415, 19.176], [5.685, 7.45, 24.616], [1.644, 7.781, 20.265], [6.896, 0.168, 20.605], [7.593, 5.0, 19.814], [0.432, 3.946, 24.608], [9.563, 7.446, 23.135], [4.508, 7.43, 20.972], [9.77, 7.453, 21.001], [1.745, 0.255, 20.377], [0.584, 2.112, 20.586], [3.342, 2.136, 16.181], [6.981, 9.192, 24.242], [4.497, 9.295, 19.365], [3.199, 2.196, 22.856], [5.727, 9.191, 22.658], [9.561, 3.946, 23.134], [0.433, 0.445, 24.609], [7.06, 7.514, 21.032], [8.449, 9.195, 22.848], [4.948, 3.908, 20.819], [2.366, 5.531, 19.701], [4.311, 7.448, 23.146], [4.498, 1.962, 18.944], [8.128, 7.444, 24.665], [2.873, 3.946, 24.668], [4.734, 5.803, 18.917], [5.685, 3.948, 24.617], [2.862, 4.078, 17.047], [8.126, 3.946, 24.66], [1.724, 9.194, 24.242], [10.01, 3.94, 20.879], [0.431, 7.446, 24.609], [7.413, 2.043, 14.821], [0.928, 1.55, 15.465], [5.99, 5.802, 20.533], [8.432, 3.629, 16.792], [0.279, 0.62, 17.509], [0.475, 5.69, 22.652], [10.178, 2.217, 18.793], [1.725, 5.693, 24.241], [6.98, 5.696, 24.242], [0.415, 3.887, 16.131], [4.354, 0.635, 21.032], [7.203, 2.527, 18.974], [9.562, 0.446, 23.136], [3.197, 9.198, 22.856], [2.872, 0.446, 24.671], [3.197, 5.697, 22.855], [0.472, 2.194, 22.654], [8.128, 0.444, 24.664], [4.313, 0.446, 23.147], [9.818, 0.483, 21.092], [6.967, 2.094, 16.976], [0.164, 9.221, 20.462], [1.538, 5.577, 16.149], [4.313, 3.948, 23.145], [2.23, 1.352, 17.878], [8.94, 3.956, 18.846], [2.297, 2.947, 20.163], [0.474, 9.191, 22.654], [8.445, 2.195, 22.848], [1.726, 2.195, 24.24], [2.871, 7.446, 24.669], [0.497, 5.915, 20.43], [2.41, 7.034, 17.188], [9.12, 1.208, 16.522], [7.724, 0.389, 14.028], [2.517, 9.316, 18.237], [3.475, 1.77, 14.215], [4.78, 8.185, 16.682], [10.154, 9.66, 18.618], [6.613, 0.182, 17.347], [9.681, 3.808, 13.683], [0.366, 8.272, 13.888], [0.475, 10.485, 14.298], [3.018, 8.996, 16.342], [5.186, 2.68, 16.464], [3.804, 0.125, 16.293], [9.119, 7.591, 14.735], [7.904, 7.822, 16.141], [10.155, 6.372, 15.583], [1.055, 9.691, 16.037], [6.096, 8.989, 20.551], [6.755, 8.398, 18.696], [6.505, 8.89, 16.94], [6.558, 9.792, 14.858], [3.302, 0.388, 19.319], [9.652, 1.26, 13.827], [9.142, 9.606, 14.646], [9.664, 2.816, 15.378], [10.263, 5.434, 18.66], [2.88, 8.612, 14.446]]}, "structure_after_r2SCAN": {"cell_angstrom": [10.5, 10.5, 30.0], "elements": "O O Si O O O O O O O Si O O O Si Si O O Si Si O O Si Si O O Si O Si Si O Si Si Si Si Si O Si Si O Si O Si O O O O O Si O O O O O O Si O O O O O O O Si O O Si O O O O O O Hf Hf Hf O O O Hf O O O O O Hf O O O Hf Hf Hf O O O Hf O O O O O Hf O O O O O O O Hf O O O O Hf O Hf O O Hf Hf O O O Hf O O O O O Hf O Hf Hf Hf Hf O Hf O O O Hf O Hf O O Nb O O O O O O O Nb Nb O O Nb O O O Nb O Ta O Ta O O Nb O O", "tags": "1010001011010010111101101000001110001111111110101111000010000010000101112211222121112211111212222121121221212212111112122111222222211112111222211111111111111111111111111111", "positions_angstrom": [[8.465, 9.146, 10.12], [10.096, 2.97, 6.253], [2.08, 9.669, 11.341], [10.276, 7.886, 8.376], [8.275, 9.634, 7.732], [0.673, 5.413, 7.494], [7.813, 3.78, 10.583], [6.567, 9.819, 5.588], [1.254, 6.485, 9.908], [1.346, 0.121, 12.46], [7.968, 6.648, 6.602], [5.549, 6.113, 12.953], [10.433, 0.871, 7.797], [6.603, 4.826, 8.594], [6.604, 7.08, 12.179], [10.237, 1.318, 6.242], [3.922, 3.995, 13.175], [7.55, 0.362, 11.98], [7.619, 0.061, 10.384], [1.985, 5.412, 10.813], [8.426, 7.992, 5.746], [3.449, 2.197, 11.368], [4.519, 5.12, 12.202], [3.906, 7.888, 8.152], [3.27, 5.968, 11.618], [9.047, 0.356, 5.618], [1.273, 0.52, 8.628], [5.052, 3.951, 6.772], [8.095, 9.594, 6.12], [8.754, 8.41, 8.684], [5.305, 4.451, 10.936], [4.973, 9.302, 10.705], [3.101, 2.678, 9.856], [2.573, 0.771, 6.088], [4.541, 2.48, 7.223], [5.128, 10.182, 6.253], [3.672, 10.048, 11.322], [0.154, 3.648, 12.261], [1.793, 7.787, 13.555], [7.894, 7.311, 13.137], [6.695, 4.865, 10.207], [5.823, 8.449, 11.796], [3.04, 2.649, 12.886], [2.557, 4.201, 9.903], [0.74, 5.055, 11.766], [2.347, 10.496, 7.524], [6.052, 10.295, 9.978], [4.578, 6.407, 8.003], [8.956, 2.851, 9.93], [10.116, 2.729, 11.041], [7.086, 6.327, 10.816], [8.306, 1.363, 9.669], [7.896, 7.128, 8.171], [5.435, 1.147, 6.935], [3.135, 2.264, 6.427], [9.962, 4.317, 7.215], [1.854, 6.379, 14.318], [4.354, 2.448, 8.829], [2.32, 7.533, 7.913], [6.473, 6.124, 6.244], [8.878, 5.3, 6.492], [1.109, 0.936, 5.408], [4.262, 8.327, 9.641], [0.96, 6.769, 8.388], [9.624, 3.639, 8.662], [4.681, 8.892, 7.138], [5.628, 5.337, 7.395], [1.827, 1.886, 9.263], [3.78, 10.468, 5.329], [1.96, 8.155, 11.953], [1.445, 2.922, 12.892], [1.328, 9.946, 9.893], [5.703, 6.048, 22.245], [6.958, 2.546, 23.826], [3.535, 4.402, 18.796], [5.84, 2.306, 20.07], [8.426, 6.05, 22.432], [5.704, 2.547, 22.244], [5.666, 0.797, 24.201], [3.261, 7.746, 18.947], [5.664, 7.803, 24.201], [1.671, 8.056, 20.119], [6.898, 0.554, 20.233], [7.647, 5.507, 19.314], [0.411, 4.299, 24.193], [9.542, 7.798, 22.719], [4.539, 7.776, 20.607], [9.756, 7.784, 20.552], [1.761, 0.621, 20.047], [0.584, 2.444, 20.179], [3.275, 2.396, 16.089], [6.96, 9.545, 23.826], [4.495, 9.607, 18.975], [3.178, 2.549, 22.441], [5.706, 9.543, 22.243], [9.54, 4.298, 22.718], [0.412, 0.798, 24.194], [7.051, 7.884, 20.732], [8.428, 9.547, 22.433], [4.995, 4.263, 20.433], [2.33, 5.913, 19.324], [4.29, 7.801, 22.731], [4.363, 2.356, 18.535], [8.107, 7.796, 24.249], [2.852, 4.298, 24.253], [4.717, 6.161, 18.583], [5.664, 4.301, 24.202], [2.748, 4.339, 16.878], [8.105, 4.298, 24.245], [1.703, 9.547, 23.826], [9.951, 4.317, 20.442], [0.41, 7.798, 24.194], [7.315, 2.416, 14.447], [0.686, 1.741, 15.269], [6.028, 6.184, 20.137], [8.397, 3.935, 16.429], [0.065, 0.948, 17.214], [0.454, 6.042, 22.237], [10.02, 2.534, 18.441], [1.704, 6.046, 23.825], [6.959, 6.048, 23.826], [0.407, 4.103, 15.674], [4.336, 0.971, 20.591], [7.128, 2.975, 18.606], [9.541, 0.799, 22.72], [3.176, 9.551, 22.44], [2.851, 0.799, 24.256], [3.176, 6.05, 22.439], [0.45, 2.546, 22.239], [8.107, 0.797, 24.248], [4.292, 0.799, 22.732], [9.824, 0.807, 20.683], [6.876, 2.427, 16.637], [0.229, 9.559, 20.074], [1.288, 5.8, 16.252], [4.292, 4.301, 22.729], [1.958, 1.699, 17.687], [8.908, 4.319, 18.437], [2.232, 3.441, 19.94], [0.453, 9.544, 22.238], [8.424, 2.548, 22.432], [1.705, 2.548, 23.825], [2.85, 7.798, 24.254], [0.476, 6.245, 20.07], [2.413, 7.408, 16.918], [8.853, 1.436, 16.154], [7.694, 0.709, 13.834], [2.315, 9.529, 18.1], [3.278, 1.739, 14.178], [4.732, 8.509, 16.404], [10.047, 9.921, 18.263], [6.454, 0.578, 17.201], [9.509, 3.989, 13.355], [0.291, 8.46, 13.771], [0.38, 10.636, 14.085], [2.903, 9.226, 16.202], [5.108, 3.009, 16.072], [3.728, 0.428, 16.602], [9.012, 7.817, 14.594], [7.777, 8.161, 15.936], [9.97, 6.614, 15.51], [1.026, 9.969, 15.834], [6.118, 9.358, 20.17], [6.777, 8.713, 18.402], [6.4, 9.294, 16.673], [6.499, 10.172, 14.732], [3.274, 0.668, 18.877], [9.592, 1.461, 13.527], [9.071, 9.834, 14.421], [9.561, 3.056, 15.036], [10.453, 5.68, 18.11], [2.813, 8.811, 14.33]]}, "run_times": ["melt and quench of 2 cells with the learned potential PET-MAD, 64 runs (172 atoms): 2,526 to 6,703 s each on 4 vCPUs (AMD EPYC, Intel Xeon).", "r²SCAN relaxation, 128 runs (172 atoms): 105 to 1,336 s each on 16 vCPUs (AMD EPYC, Intel Xeon).", "HSE06 single point, 4 runs (172 atoms): 536 to 884 s each on 16 vCPUs (AMD EPYC)."]}